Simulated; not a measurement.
{"title": "SiF₄(g) → SiF₃* + F*, at whichever two nearby dimer atoms give the lowest path (bare Si and bare Si) on Si(001)-2×1", "sort": "dissociative adsorption", "process": "epitaxy on Si from the vapour, or its doping, pretreatment or contamination", "equation": "SiF₄(g) → SiF₃* + F*", "surface": "Si(001)-2×1: rows of dimers, eight to a cell. It is clean. The site is whichever two nearby dimer atoms give the lowest path (Si and Si), which are bare. In the equation, * marks a group on the surface.", "molecules": ["silicon tetrafluoride"], "series": [{"series": "dissociative adsorption, as the reaction changes (crystal: Si; face: (001)-2×1; cover of the other sites: none; at whichever two nearby dimer atoms give the lowest path (bare Si and bare Si))", "what_changes": "the reaction", "here": "SiF₄(g) → SiF₃* + F*"}, {"series": "dissociative adsorption, as the crystal changes (reaction: SiF₄(g) → SiF₃* + F*; face: (001)-2×1; cover of the other sites: none; site: whichever two nearby dimer atoms give the lowest path)", "what_changes": "the crystal", "here": "Si, at whichever two nearby dimer atoms give the lowest path (bare Si and bare Si)"}], "method": {"slab": "The slab has 7 atomic layers, and was built at the bulk's r²SCAN+rVV10 lattice constants. Its lowest two layers are held, as is the underside's ending of H. The top's reconstruction and cover were chosen, and weren't tested against others. For this record DFT relaxed all but the 64 held atoms of the slab's 144 (Si₁₁₂H₃₂), in a periodic cell of 15.37 by 15.37 Å at 90° (2.36 nm²) that is 27.5 Å high.", "dft": "Plane-wave PAW DFT in our DFT code, with a cutoff of 570 eV (around which the plane waves fade out), the single k-point (0.25, 0.25), Gaussian smearing of 0.02 eV and a dipole correction. Each gas is one molecule in a box, at the same cutoff. Structures were converged on r²SCAN+rVV10's own forces, to 0.03 eV/Å unless a doubt says otherwise, by our optimiser, in which a learned potential only chooses the next point. Each energy is then a single point with a search for lower electronic states, magnetic ones included. The values in HSE06-D3(BJ), rev-vdW-DF2 and RPBE are such single points on r²SCAN+rVV10's structures, and not those methods' own minima or saddles. RPBE has no dispersion term, so can put a state that dispersion binds, as it does a large adsorbed molecule, far too high.", "search": "Paths were searched with the potential PET-MAD (PET-MAD-S 1.6, learned from r²SCAN without spin), with D3(BJ) added. From 10 choices of reacting atoms it relaxed 112 poses with the bonds half made, tried to climb from 19 of them to saddles, and drove the bonds from 10 other starts, and found 11 paths, repeats included. The choices were of these sorts: the two halves go to the two atoms of one dimer; the two halves go to neighbouring atoms of two dimers in one row; the two halves go to facing atoms of two dimer rows; the two halves go to opposite ends of two neighbouring dimers. 5 of the lowest paths were then tried in DFT. The record gives one that runs downhill from the gas if there is one, and otherwise the lowest, preferring those without side reactions. Each saddle has a negative curvature in DFT, and was followed down on both sides. A lower path, or another reaction altogether, may exist. Any barrier between the gas and the path's start wasn't searched for in DFT.", "zero_point_terms": "They are harmonic, from the vibrations of 11 atoms at and around the reacting bonds, with all the others held. Each is for r²SCAN+rVV10's own states, and needn't suit a method whose value is between others.", "warnings": "The optimiser's points go through the program's interface for dynamics, which can warn of a trajectory's energy whenever the search jumps to an unrelated structure. A real change of electronic state at a given structure shows against its single point, and is then listed as a doubt."}, "known_errors": ["This sort of step missed our check against measurements. Against 3 measured activation energies of hydrides' and HCl's sticking on Si(001) and Ge(001), with zero-point terms added and the lowest of our mechanisms for each, r²SCAN+rVV10 was off by 0.33 eV on average (98% of their mean size), and too low in each. On the same structures the error was 0.26 eV (77%) in HSE06-D3(BJ), 0.21 eV (62%) in rev-vdW-DF2, 0.19 eV (57%) in RPBE. An apparent activation energy of sticking is only a rough measure of the saddle's energy from the gas.", "In 94 random steps of this kind, a second search with two to four times the tries found a path more than 0.1 eV lower, or one with no barrier, in 6, where barriers averaged 1.0 eV. Six slower ones hadn't ended, and neither search can find a mechanism that wasn't among its routes.", "On our structures, mostly of non-metals, VASP's single points repeated 133 of r²SCAN+rVV10's barriers to 0.008 eV on average (1% of their mean size), and 159 reaction energies to 0.012 eV (1%). A finer k-mesh moved such values by under 0.01 eV on average (under 1%), and by 0.17 eV at most.", "Energies are electronic ones, extrapolated to no smearing, with no zero-point, thermal or entropy terms and no spin–orbit coupling. They hold for this slab and coverage, and the slab's size wasn't varied for this case."], "reacting_bonds": {"site_and_mechanism": "the two halves go to the two atoms of one dimer", "bonds_to_form": ["Si145–Si11", "F146–Si12"], "bonds_to_break": ["Si145–F146"]}, "outcome": "One saddle was found on the path.", "values": [{"quantity": "barrier", "definition": "The energy of the saddle less that of the adsorbed complex. The path itself starts 0.09 eV above the latter, and no barrier between those two was calculated.", "eV": {"r²SCAN+rVV10": 0.4, "HSE06-D3(BJ)": 0.46, "rev-vdW-DF2": 0.4, "RPBE": 0.48}, "agreement": "The slab's 3 methods with dispersion span 0.06 eV, or 15% of r²SCAN+rVV10's value.", "zero_point_term_to_add_eV": {"r²SCAN+rVV10": -0.01}}, {"quantity": "saddle's energy from the gas", "definition": "The energy of the saddle less that of the reactants apart. It's negative where the saddle lies below the gas's level.", "eV": {"r²SCAN+rVV10": 0.08, "HSE06-D3(BJ)": 0.09, "rev-vdW-DF2": 0.13, "RPBE": 0.57}, "agreement": "The slab's 3 methods with dispersion agree on the sign, and span 0.05 eV. RPBE, without dispersion, has the same sign as r²SCAN+rVV10.", "zero_point_term_to_add_eV": {"r²SCAN+rVV10": 0.0}}, {"quantity": "reverse barrier", "definition": "The energy of the saddle less that of the path's end.", "eV": {"r²SCAN+rVV10": 1.88, "HSE06-D3(BJ)": 1.94, "rev-vdW-DF2": 1.81, "RPBE": 1.87}, "agreement": "The slab's 3 methods with dispersion span 0.13 eV, or 7% of r²SCAN+rVV10's value.", "zero_point_term_to_add_eV": {"r²SCAN+rVV10": -0.02}}, {"quantity": "largest rise", "definition": "Each method's own largest rise from one state to a later one, between the reactants and the products, among the states that it calculated. In r²SCAN+rVV10 it's from the adsorbed complex to the saddle.", "eV": {"r²SCAN+rVV10": 0.4, "HSE06-D3(BJ)": 0.46, "rev-vdW-DF2": 0.4, "RPBE": 0.57}, "agreement": "The slab's 3 methods with dispersion span 0.06 eV, or 15% of r²SCAN+rVV10's value.", "zero_point_term_to_add_eV": {"r²SCAN+rVV10": -0.01}}, {"quantity": "adsorption energy", "definition": "The energy of the adsorbed complex less that of the reactants apart. It's negative where the gas binds, before it reacts. Only places near the reacting sites were searched.", "eV": {"r²SCAN+rVV10": -0.32, "HSE06-D3(BJ)": -0.37, "rev-vdW-DF2": -0.27, "RPBE": 0.09}, "agreement": "The slab's 3 methods with dispersion agree on the sign, and span 0.10 eV, or 31% of r²SCAN+rVV10's value. RPBE, without dispersion, has the opposite sign to r²SCAN+rVV10.", "zero_point_term_to_add_eV": {"r²SCAN+rVV10": 0.01}}, {"quantity": "reaction energy", "definition": "The energy of the path's end less that of the reactants apart. It's negative where the step releases energy. The product is the minimum in which this path ends, and may not be the lowest.", "eV": {"r²SCAN+rVV10": -1.81, "HSE06-D3(BJ)": -1.85, "rev-vdW-DF2": -1.68, "RPBE": -1.3}, "agreement": "The slab's 3 methods with dispersion agree on the sign, and span 0.17 eV, or 9% of r²SCAN+rVV10's value. RPBE, without dispersion, has the same sign as r²SCAN+rVV10.", "zero_point_term_to_add_eV": {"r²SCAN+rVV10": 0.02}}], "rate_constants": {"about": "log₁₀ of rates in s⁻¹ over one saddle at one site, by harmonic transition-state theory. Each takes its method's energies, and r²SCAN+rVV10's quantum vibrations of the atoms that the zero-point terms cover, with those under 50 cm⁻¹ raised to that. The spread is that of the methods with dispersion. It isn't the whole error, since tunnelling, other paths, anharmonic motion and the other atoms' entropy are left out. None is given where a barrier is too low for the theory, or from a molecule that the method binds by under 3kT. They haven't been checked against measurements, and aren't rates of growth or etching.", "tables": [{"of": "From the gas over the saddle. It's for a free site and an ideal gas at 1 Torr, and holds while adsorbed molecules mostly desorb again. None is given where they would mostly fill the site.", "rates": [{"celsius": 400, "log10_per_second": {"r²SCAN+rVV10": 1.0, "HSE06-D3(BJ)": 0.9, "rev-vdW-DF2": 0.6, "RPBE": -2.7}, "spread_in_decades": 0.4}, {"celsius": 600, "log10_per_second": {"r²SCAN+rVV10": 1.3, "HSE06-D3(BJ)": 1.3, "rev-vdW-DF2": 1.0, "RPBE": -1.5}, "spread_in_decades": 0.3}, {"celsius": 800, "log10_per_second": {"r²SCAN+rVV10": 1.6, "HSE06-D3(BJ)": 1.5, "rev-vdW-DF2": 1.3, "RPBE": -0.7}, "spread_in_decades": 0.3}, {"celsius": 1000, "log10_per_second": {"r²SCAN+rVV10": 1.8, "HSE06-D3(BJ)": 1.7, "rev-vdW-DF2": 1.6, "RPBE": -0.2}, "spread_in_decades": 0.2}]}, {"of": "From the adsorbed complex over the saddle. The molecule can desorb instead, so this doesn't rank gases by how readily they react.", "rates": [{"celsius": 400, "log10_per_second": {"r²SCAN+rVV10": 8.6, "HSE06-D3(BJ)": 8.1, "rev-vdW-DF2": 8.6, "RPBE": null}, "spread_in_decades": 0.5}, {"celsius": 600, "log10_per_second": {"r²SCAN+rVV10": 9.3, "HSE06-D3(BJ)": 8.9, "rev-vdW-DF2": 9.2, "RPBE": null}, "spread_in_decades": 0.4}, {"celsius": 800, "log10_per_second": {"r²SCAN+rVV10": 9.7, "HSE06-D3(BJ)": 9.4, "rev-vdW-DF2": null, "RPBE": null}}, {"celsius": 1000, "log10_per_second": {"r²SCAN+rVV10": null, "HSE06-D3(BJ)": 9.7, "rev-vdW-DF2": null, "RPBE": null}}]}, {"of": "Backwards from the path's end over the saddle.", "rates": [{"celsius": 400, "log10_per_second": {"r²SCAN+rVV10": -1.4, "HSE06-D3(BJ)": -1.8, "rev-vdW-DF2": -0.8, "RPBE": -1.3}, "spread_in_decades": 1.0}, {"celsius": 600, "log10_per_second": {"r²SCAN+rVV10": 1.8, "HSE06-D3(BJ)": 1.5, "rev-vdW-DF2": 2.3, "RPBE": 1.9}, "spread_in_decades": 0.8}, {"celsius": 800, "log10_per_second": {"r²SCAN+rVV10": 3.8, "HSE06-D3(BJ)": 3.6, "rev-vdW-DF2": 4.2, "RPBE": 3.9}, "spread_in_decades": 0.6}, {"celsius": 1000, "log10_per_second": {"r²SCAN+rVV10": 5.2, "HSE06-D3(BJ)": 5.0, "rev-vdW-DF2": 5.5, "RPBE": 5.3}, "spread_in_decades": 0.5}]}]}, "notes": ["A separate search over sites and conformers found no product of this equation alone that lies more than 0.05 eV below this path's.", "HSE06-D3(BJ)'s values are less sure, since the program warned of the surface before the step, the saddle, the path's end and the adsorbed complex (dispersion reference change)."], "states": {"about": "All of these are r²SCAN+rVV10's, unless a key names another method. An atom's number is its place in the cell, and a bonded neighbour is any atom within about 1.3 times the sum of the covalent radii, which at a saddle can be a mere contact. Energies count from the surface before the step, with any arriving gas far away. An imaginary wavenumber is from DFT's curvature along a direction that the optimiser's model gave, so its size is a lower limit. Bader's charges are left out where their basins were doubtful, and on a slab with covalent bonds between like atoms, where their signs can mislead. Löwdin's are on another scale, and are too positive by the electrons that their orbitals miss, as their mean shows. A slab's gap and edges are those of the whole thin slab at its k-points, surface states and underside included, so they aren't the material's own. Those points omit Γ, so they can overstate even the slab's gap, and serve only to compare states. Where a molecule has no bound empty level, its LUMO is a state of its box. The dipole is the whole cell's, and is positive where its positive end is on top.", "in_order": [{"state": "the surface before the step", "is": "a minimum", "bonded_neighbours_Å": {"Si11": "Si12 2.34, Si23 2.39, Si27 2.39", "Si12": "Si24 2.33, Si28 2.33, Si11 2.34"}, "loewdin_charges_e": {"Si11": -0.12, "Si12": 0.24, "mean of all atoms": 0.04}, "gap_eV": {"r²SCAN+rVV10": 0.58, "HSE06-D3(BJ)": 0.96}, "band_edges_from_the_vacuum_eV": {"r²SCAN+rVV10": {"highest_filled": -5.34, "lowest_empty": -4.76}, "HSE06-D3(BJ)": {"highest_filled": -5.51, "lowest_empty": -4.55}}, "dipole_e_Å": -0.33}, {"state": "the arriving gas", "is": "a molecule of SiF₄", "lengths_Å": {"Si145–F146": 1.56}, "bonded_neighbours_Å": {"Si145": "F149 1.56, F148 1.56, F147 1.56, F146 1.56", "F146": "Si145 1.56"}, "loewdin_charges_e": {"Si145": 2.19, "F146": -0.47, "mean of all atoms": 0.06}, "homo_lumo_gap_eV": {"r²SCAN+rVV10": 10.54, "HSE06-D3(BJ)": 11.55}}, {"state": "the adsorbed complex", "is": "a minimum off the path, the lowest that was found with the gas whole, which may lie at another site", "energy_eV": -0.32, "lengths_Å": {"Si145–F146": 1.57, "F146–Si10": 3.28, "F147–Si15": 3.31}, "bonded_neighbours_Å": {"Si10": "Si22 2.33, Si26 2.33, Si9 2.34", "Si15": "Si31 2.33, Si27 2.33, Si16 2.34", "Si145": "F148 1.56, F149 1.56, F147 1.56, F146 1.57", "F146": "Si145 1.57", "F147": "Si145 1.56"}, "loewdin_charges_e": {"Si10": 0.26, "Si15": 0.26, "Si145": 2.15, "F146": -0.47, "F147": -0.47, "mean of all atoms": 0.04}, "gap_eV": {"r²SCAN+rVV10": 0.6, "HSE06-D3(BJ)": 0.98}, "dipole_e_Å": -0.32}, {"state": "the path's start", "is": "a minimum", "energy_eV": -0.23, "lengths_Å": {"Si145–Si11": 3.94, "F146–Si12": 2.82, "Si145–F146": 1.57}}, {"state": "the saddle", "is": "a saddle", "energy_eV": 0.08, "lengths_Å": {"Si145–Si11": 2.85, "F146–Si12": 2.08, "Si145–F146": 1.67}, "angles_deg": {"F146–Si145–Si11": 80, "Si145–F146–Si12": 118}, "imaginary_wavenumber_per_cm": 118, "bonded_neighbours_Å": {"Si11": "Si12 2.35, Si23 2.37, Si27 2.37, Si145 2.85", "Si12": "F146 2.08, Si28 2.34, Si24 2.34, Si11 2.35", "Si145": "F147 1.57, F148 1.57, F149 1.58, F146 1.67, Si11 2.85", "F146": "Si145 1.67, Si12 2.08"}, "loewdin_charges_e": {"Si11": -0.17, "Si12": 0.39, "Si145": 2.0, "F146": -0.42, "mean of all atoms": 0.04}, "gap_eV": {"r²SCAN+rVV10": 0.63, "HSE06-D3(BJ)": 1.01}, "dipole_e_Å": -0.56}, {"state": "the path's end", "is": "a minimum", "energy_eV": -1.81, "lengths_Å": {"Si145–Si11": 2.31, "F146–Si12": 1.61, "Si145–F146": 4.14}, "bonded_neighbours_Å": {"Si11": "Si145 2.31, Si27 2.36, Si23 2.36, Si12 2.42", "Si12": "F146 1.61, Si24 2.36, Si28 2.36, Si11 2.42", "Si145": "F147 1.58, F149 1.58, F148 1.59, Si11 2.31", "F146": "Si12 1.61"}, "loewdin_charges_e": {"Si11": -0.1, "Si12": 0.72, "Si145": 1.72, "F146": -0.47, "mean of all atoms": 0.04}, "gap_eV": {"r²SCAN+rVV10": 0.64, "HSE06-D3(BJ)": 1.02}, "dipole_e_Å": -0.61}]}, "structures": {"about": "Positions in Å of the reacting groups and the atoms that hold them, with the vacuum along +z. The slab is periodic in its plane, so two bonded atoms may be printed a cell apart. The minima and saddles are r²SCAN+rVV10's.", "the path's start": "Si11 8.32 7.69 15.26; Si12 10.55 7.69 14.53; Si23 7.80 5.87 13.80; Si24 11.42 5.66 13.79; Si27 7.80 9.50 13.80; Si28 11.42 9.72 13.79; Si145 10.66 7.68 18.42; F146 11.58 7.69 17.15; F147 9.78 8.96 18.43; F148 9.78 6.39 18.41; F149 11.58 7.67 19.68", "the saddle": "Si11 8.36 7.69 15.14; Si12 10.65 7.69 14.61; Si23 7.79 5.83 13.78; Si24 11.43 5.65 13.79; Si27 7.79 9.54 13.78; Si28 11.43 9.73 13.79; Si145 9.66 7.67 17.68; F146 10.98 7.68 16.66; F147 8.92 9.05 17.81; F148 8.92 6.28 17.79; F149 10.51 7.66 19.01", "the path's end": "Si11 8.46 7.69 14.96; Si12 10.88 7.69 14.96; Si23 7.79 5.79 13.73; Si24 11.42 5.70 13.80; Si27 7.79 9.58 13.73; Si28 11.42 9.67 13.80; Si145 7.31 7.64 16.96; F146 11.42 7.69 16.47; F147 7.67 8.83 17.94; F148 5.76 7.76 16.67; F149 7.51 6.29 17.75"}, "run_times": ["relaxations with the learned potential PET-MAD and D3(BJ) (144 atoms): 34 s on 8 vCPUs (AMD EPYC).", "r²SCAN+rVV10 relaxation in our DFT code, with the learned potential PET-MAD choosing the steps, 11 runs (144 to 149 atoms): 44 to 302 s each on 16 vCPUs (AMD EPYC, Intel Xeon).", "r²SCAN+rVV10 single point in our DFT code, with a search for lower electronic states, 14 runs (144 to 149 atoms): 110 to 599 s each on 16 vCPUs (AMD EPYC, Intel Xeon).", "search for the step's paths with the learned potential PET-MAD and D3(BJ) (149 atoms): 4,182 s on 16 vCPUs (AMD EPYC).", "r²SCAN+rVV10 relaxation of a molecule in our DFT code, with the learned potential PET-MAD choosing the steps (5 atoms): 40 s on 8 vCPUs (Intel Xeon).", "r²SCAN+rVV10 single point of a molecule in our DFT code, with a search for lower electronic states (5 atoms): 40 s on 8 vCPUs (Intel Xeon).", "r²SCAN+rVV10 search for saddles and their ends in our DFT code, with the learned potential PET-MAD choosing the steps (149 atoms): 3,113 s on 16 vCPUs (Intel Xeon).", "rev-vdW-DF2 single point of a molecule in our DFT code, with a search for lower electronic states (5 atoms): 17 s on 8 vCPUs (Intel Xeon).", "RPBE single point of a molecule in our DFT code, with a search for lower electronic states (5 atoms): 15 s on 8 vCPUs (AMD EPYC 9755).", "HSE06-D3(BJ) single point of a molecule in our DFT code, with a search for lower electronic states (5 atoms): 32 s on 8 vCPUs (AMD EPYC 9755).", "rev-vdW-DF2 single point in our DFT code, with a search for lower electronic states (144 atoms): 71 s on 16 vCPUs (AMD EPYC).", "RPBE single point in our DFT code, with a search for lower electronic states (144 atoms): 56 s on 16 vCPUs (AMD EPYC).", "HSE06-D3(BJ) single point in our DFT code, with a search for lower electronic states (144 atoms): 641 s on 16 vCPUs (AMD EPYC).", "rev-vdW-DF2 single points on 3 structures in our DFT code, with a search for lower electronic states (149 atoms): 344 s on 16 vCPUs (Intel Xeon).", "RPBE single points on 3 structures in our DFT code, with a search for lower electronic states (149 atoms): 338 s on 16 vCPUs (Intel Xeon).", "HSE06-D3(BJ) single points on 3 structures in our DFT code, with a search for lower electronic states (149 atoms): 4,158 s on 16 vCPUs (AMD EPYC 9755).", "r²SCAN+rVV10 force constants by finite differences in our DFT code, 4 runs (144 to 149 atoms): 624 to 1,900 s each on 16 vCPUs (AMD EPYC, Intel Xeon).", "r²SCAN+rVV10 force constants by finite differences in our DFT code (5 atoms): 202 s on 8 vCPUs (AMD EPYC 9755).", "search for the lowest product with the learned potential PET-MAD and D3(BJ) (149 atoms): 262 s on 16 vCPUs (Intel Xeon)."]}